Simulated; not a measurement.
{"formula": "Mg8Co", "space_group": "I4/mmm", "property": "altermagnetism and spin splitting", "method": {"name": "r²SCAN", "program": "dft", "known_error": "Its classing of a given order agreed with a second analysis for all 137 antiferromagnets in our tests, so it is as sure as the calculated order and structure."}, "notes": ["The remaining notes are on the crystal's structure and ground state.", "r²SCAN puts the magnetic metals Cr, Fe and Co too low in energy beside many of their compounds, so one that has been made can seem unstable, most of all where that element is among its competing phases.", "r²SCAN can give a metal moments that are too large, or that the real one lacks, and can choose the wrong order."], "values": {"is_altermagnet": false, "largest_spin_moment_within_a_sphere_μB": 1.63}, "structure": {"cell": {"a": 10.344, "c": 3.453}, "sites": [["Mg", "8h", 0.3513, 0.3513, 0], ["Mg", "8i", 0.3318, 0, 0], ["Co", "2a", 0, 0, 0]], "relaxed_in": "r²SCAN", "starting_structure": "a calculated one from the Alexandria database"}, "ground_state": {"method": "r²SCAN", "program": "dft", "energy_above_hull_meV_per_atom": 89, "magnetic_order": "antiferromagnetic"}, "notes_on_the_results": {"notes": ["In the calculated order, spins are parallel out to 6.91 Å, and opposed in all of the Co–Co pairs at 7.52 Å and in all at 8.96 Å. The real crystal's pattern can be another.", "It isn't an altermagnet, since a translation takes one spin's atoms to the other's, which makes the two spins' bands the same at every k-point. None of the orders that were searched is one."]}}